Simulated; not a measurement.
{"formula": "ScTiNi2H6", "space_group": "Amm2", "property": "optical response and colour of a metal", "method": {"name": "r²SCAN", "program": "dft", "known_error": "In our tests on 21 metals, its reflectance near 633 nm missed the measured one by 4 percentage points in the median, but by 19 to 28 in copper, TiN and AuAl₂, and in an earlier test by 38 in VN."}, "notes": ["The spectrum is that of independent particles, without local fields or spin–orbit coupling. The free electrons' damping isn't calculated, but taken as 0.1 eV. The transitions between bands are smeared by 0.1 eV, and their lifetimes, which would smooth peaks and dips, are left out.", "A reflectance is a flat surface's at normal incidence, and the colour is that of its mirror reflection in daylight. They and ε are means over polarisations. The film is free-standing and has that mean ε, and the sunlight is AM1.5G. The sphere is far smaller than the wavelength, and a value for a range is a mean over photon energy. The dip is the lowest clear local minimum from 390 to 750 nm, and its place is only rough.", "The lowest plasmon is taken as the first energy at which ε₁ rises through zero with an ε₂ under 2, or under 5 if that zero is sharp. The strongest peak of energy loss can lie far higher. Over 8 eV ε₁ often grazes zero, so the plasmon can be many eV wide, and another zero could have counted. Its energy hasn't been tested against measurement."], "values": {"unscreened_plasma_energy_of_free_electrons_eV": 3.83, "least_unscreened_plasma_energy_over_polarisations_eV": 2.68, "polarisation_of_plasmon_and_onset": "along b", "lowest_plasmon_eV": 11.82, "interband_onset_eV": null, "reflectance_percent": {"450 nm": 45, "550 nm": 42, "633 nm": 40, "650 nm": 41}, "permittivity_at_633_nm": {"ε1": 5.1, "ε2": 11}, "dip_in_reflectance": {"wavelength_nm": 620, "reflectance_percent": 40}, "interband_ε2": {"0.5 eV": 36, "0.75 eV": 24, "1 eV": 15, "1.25 eV": 13, "1.5 eV": 12, "2 eV": 11, "3 eV": 8.8, "5 eV": 7.6}, "colour_CIELAB": {"L*": 71, "a*": -2, "b*": -2, "C*": 3}, "sunlight_absorbed_by_an_opaque_piece_percent": 52, "daylight_through_a_10_nm_film_percent": 32, "width_of_hyperbolic_range_eV": 0.0, "absorption_of_a_small_sphere_in_water_um2_per_um3": {"400 to 700 nm": 18, "700 to 1350 nm": 8.9}, "mean_interband_ε2_from_800_to_2500_nm": 19}, "structure": {"cell": {"a": 4.248, "b": 3.333, "c": 10.249}, "sites": [["Sc", "2a", 0, 0, 0], ["Ti", "2b", 0.5, 0, 0.2819], ["Ni", "2a", 0, 0, 0.7146], ["Ni", "2b", 0.5, 0, 0.5711], ["H", "2a", 0, 0, 0.2154], ["H", "2b", 0.5, 0, 0.0834], ["H", "4c", 0.2635, 0, 0.4468], ["H", "4c", 0.2727, 0, 0.8222]], "relaxed_in": "r²SCAN", "starting_structure": "a calculated one, made by putting other elements into a structure from the Materials Project or the Crystallography Open Database and relaxing it with the learned potential PET-OMat"}, "ground_state": {"method": "r²SCAN", "program": "dft", "energy_above_hull_meV_per_atom": 12, "magnetic_order": "none"}, "notes_on_the_results": {"notes": ["The free electrons' plasma energy is 3.83 eV (3.5 along a, 5.0 along b and 2.7 along c). The plasmon is given for light polarised along b, where the crystal conducts best. That polarisation's ε₁ first rises through zero at 1.93 eV, but with an ε₂ of 11 that is too damped to count as a plasmon. The lowest zero that is sharp, or has little loss, is the plasmon at 11.82 eV.", "Up to 8 eV, the mean ε₂ of the transitions between bands has local peaks of 14 at 2.4 eV and 5.2 at 6.6 eV. For light polarised along b, the ε₂ of the transitions between bands is already over 1 at 0.3 eV, the lowest energy that is looked at, so no onset is given. A clear window, in which it stays under 1 just above the plasmon, is looked for only where the plasmon lies under 5 eV.", "At 633 nm, depending on the polarisation, it reflects 37% along a, 43% along b and 41% along c, a contrast of 6 points.", "The absorption of a small sphere of it in water has no strong, clear peak between 0.5 and 5 eV, but rises to 67 μm² per μm³ by 5 eV. The sphere's plasmon needs ε₁ near −3.5 and a small ε₂.", "From 6.47 eV to 7.60 eV, ε₁ is negative for one polarisation and positive for another, and that is the widest of several such stretches. But to count as hyperbolic it has to be larger in size than ε₂ in both, and no such range is 0.05 eV wide. Within that stretch it comes nearest at 7.12 eV, where ε is 1.3 + 5.8i along a, −1.3 + 4.2i along b and 1.8 + 4.9i along c."]}, "run_times": {"this_property": ["r²SCAN single point with independent-particle optics (10 atoms, 756 k-points, 378-point k-mesh for the optics, 82 bands, k·p interpolation between the k-points): 2.0 min on 4 vCPUs (Intel Xeon)."]}}